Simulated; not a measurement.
{"formula": "Ca2La3Pd4", "space_group": "P2_1/c", "property": "orbital make-up of the electronic states", "method": {"name": "r²SCAN, with Löwdin's projections of the states", "program": "our DFT code", "known_error": "In our tests on 61 crystals, our DFT code and VASP agreed within 0.05 eV on a centre and 1 point on a share nine times in ten, but another choice of orbitals often changes a share by 10 to 60% of itself, and typically moves a centre by 0.1 eV, or by 0.3 for an early metal's d and 0.7 for a metal's p."}, "notes": ["Our DFT code projects the states on free atoms' orbitals, made orthogonal by Löwdin's method, and our own script averages over energy, so counts and shares are approximate.", "A shell's centre is the mean energy of the middle 80% of its filled states, over all its element's atoms, and its marks are the means around their 10% and 90% points. Its count includes its share of the bonds, so a formally empty shell has one too.", "Energies are from the Fermi level, and states are counted down to −12 eV, or −17 for La 5d. A shell may have gaps between its marks, so its centre is a mean and needn't be a level. Weight in a distant band can pull a mark far out, and the centre too.", "Densities of states are of both spins, and are converged to about 5%, except beside narrow peaks and in dips. Those at the Fermi level are averaged over about 0.1 eV, so beside a steep edge they take in its tail.", "The rest of the states lies in shells that aren't named, such as most elements' outer s, or in no orbital, as between the atoms. Most metals' empty p shells aren't projected on, so their neighbours' counts and shares take in part of that weight.", "The empty d shell of Ca is projected on for the shares, and not for the counts.", "The d shells of Ca and La are wide enough to take in part of the neighbours' states, so their weight in the filled states and at the Fermi level can be too high.", "The f shell of La is empty in the free atom, so its count is mixed in from other states, and its weight in the filled states and at the Fermi level depends much on the projection."], "structure": {"cell": {"a": 8.042, "b": 7.951, "c": 7.846, "beta": 108.98}, "sites": [["Ca", "4e", 0.3048, 0.1805, 0.4166], ["La", "2a", 0, 0, 0], ["La", "4e", 0.2648, 0.6634, 0.2463], ["Pd", "4e", 0.0043, 0.6256, 0.8748], ["Pd", "4e", 0.408, 0.5346, 0.6279]], "relaxed_in": "r²SCAN", "starting_structure": "a calculated one from the Alexandria database"}, "values": {"filled_shells": {"La 5d": {"electrons_per_atom": 2.3, "centre_eV": -2.11, "lower_mark_eV": -4.0, "upper_mark_eV": -0.2}, "La 4f": {"electrons_per_atom": 0.2, "centre_eV": -2.37, "lower_mark_eV": -3.8, "upper_mark_eV": -0.3}, "Pd 4d": {"electrons_per_atom": 9.3, "centre_eV": -3.28, "lower_mark_eV": -4.0, "upper_mark_eV": -2.6}}, "states_at_the_fermi_level_per_eV_per_atom": 0.64, "mean_states_per_eV_per_atom_in_ranges_from_the_fermi_level": {"−1.5 to 0 eV": 0.44, "−0.3 to 0 eV": 0.61, "0 to 0.3 eV": 0.67, "0 to 1.5 eV": 1.03}, "shares_at_the_fermi_level_percent": {"La 5d": 53, "Ca 3d": 10, "Pd 4d": 7, "La 4f": 4, "the rest": 25}, "states_at_the_fermi_level_per_eV_per_atom_of_its_element": {"Ca 3d": 0.28, "La 5d": 1.03, "La 4f": 0.085, "Pd 4d": 0.1}}, "ground_state": {"method": "r²SCAN", "program": "our DFT code", "energy_above_hull_meV_per_atom": 29, "magnetic_order": "none"}, "notes_on_the_results": {"notes": ["Within 1.5 eV of the Fermi level the density of states, per eV and atom and averaged over about 0.1 eV, is highest (1.48) at the upper end of that range. Within 1.5 eV of the Fermi level it is lowest (0.26) at −1.25 eV."]}, "run_times": {"this_property": ["Our DFT code, r²SCAN single point with density of states, 2 runs (18 atoms, 5×5×5 k-mesh, 9×9×9 k-mesh for the density of states): 1.7 to 5.7 min each on 16 vCPUs.", "Of these, the runs added for the analysis of the shells (methods run: r²SCAN) used 27 vCPU-minutes.", "Of these, the runs added for the analysis of the Fermi level (methods run: r²SCAN) used 91 vCPU-minutes.", "A calculation may also rest on runs that weren't added for it."]}}